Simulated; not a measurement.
{"formula": "LaY3N4", "space_group": "P2/c", "property": "band gap", "method": {"name": "HSE06, without phonons or spin–orbit coupling, but for the values that name the coupling", "program": "dft", "known_error": "In our tests on 150 semiconductors to which it gave 1 to 4 eV, HSE06 missed the measured gap by 0.3 eV on average, and was up to about 1 eV too narrow in ionic ones."}, "structure": {"cell": {"a": 6.129, "b": 7.083, "c": 6.119, "beta": 109.52}, "sites": [["La", "2e", 0, 0.1265, 0.25], ["Y", "2e", 0, 0.6212, 0.25], ["Y", "2f", 0.5, 0.3769, 0.25], ["Y", "2f", 0.5, 0.8692, 0.25], ["N", "4g", 0.2522, 0.3808, 0.5077], ["N", "4g", 0.2628, 0.1343, 0.9966]], "relaxed_in": "r²SCAN", "starting_structure": "a calculated one from the Alexandria database"}, "values": {"band_gap_eV": 1.09, "gap_type": "direct", "valence_top_at": "Γ", "conduction_bottom_at": "Γ", "least_direct_gap_eV": 1.09, "band_gap_with_spin_orbit_eV": 1.06}, "ground_state": {"method": "r²SCAN", "program": "dft", "energy_above_hull_meV_per_atom": 44, "band_gap_eV": 0.61, "magnetic_order": "none"}, "notes_on_the_results": {"notes": ["The gap with spin–orbit coupling is HSE06's, less the 0.03 eV that the coupling takes from the gap in r²SCAN on this structure."]}, "run_times": {"this_property": ["HSE06 single point with band energies (16 atoms, 72 k-points, bands at 5 k-points): 41 s on 16 vCPUs (AMD EPYC).", "r²SCAN+SOC single point with band energies (16 atoms, 60 k-points, with a search for the band edges over many further k-points): 34 s on 16 vCPUs (AMD EPYC).", "Together these used 20 vCPU-minutes.", "Of these, the runs added for a study of the band edges with spin–orbit coupling (methods run: r²SCAN+SOC) used 9.1 vCPU-minutes.", "A calculation may also rest on runs that weren't added for it."]}}